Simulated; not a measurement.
{"formula": "AlSb", "space_group": "F-43m", "property": "the electronic and static permittivities, Born charges and optical vibrations at Γ", "method": {"name": "the dielectric response, starting from the crystal as relaxed in PBE+D3", "program": "our DFT code", "run_in": "PBE+D3", "as_run": ["Our DFT code calculated the response to a field and the vibrations at Γ by perturbation theory in PBE+D3, for the relaxed crystal. The k-mesh may be coarse for the vibrations. It wasn't refined further, since a small error in their forces would change the static permittivity by under 4%."], "by_quantity": ["birefringence: PBE+D3, of the electrons alone, at long wavelengths; in size", "refractive index: PBE+D3, of the electrons alone, at long wavelengths"], "in_general": "Perturbation theory gives the electronic permittivity and, except in most magnets, the Born charges. Where it can't take the ground state's functional, another stands in. Harmonic vibrations give the ions' part. Against measurements, r²SCAN's electronic permittivity was typically 5% off (HSE06's 2%), at worst 31% high or 66% low, and the top frequency 3%. Across 120 crystals, r²SCAN's static permittivity was typically 4% off below 20, and 21% above. Our DFT code gives the electrons' response and force constants. A repeat uses VASP. Our own scripts take slopes where runs give only forces or Berry phases, impose symmetry and sum rules, find the modes, and apply Gonze and Lee's formulas."}, "caution": "Some of these results are doubtful; see the notes after them.", "structure": {"cell": {"a": 6.15}, "sites": [["Al", "4a", 0, 0, 0], ["Sb", "4c", 0.25, 0.25, 0.25]], "relaxed_in": "PBE+D3", "starting_structure": "a measured one from the Crystallography Open Database"}, "values": {"electronic_permittivity": 11.6, "static_permittivity": 12.9, "refractive_index": 3.406, "birefringence": 0, "lowest_optical_vibration_at_Γ_in_cm⁻¹": 316, "highest_vibration_at_Γ_without_the_longitudinal_shift_in_cm⁻¹": 316, "highest_vibration_at_Γ_with_the_longitudinal_shift_in_cm⁻¹": 333}, "notes_on_the_results": {"notes": ["Our DFT code calculated the response to a field and the vibrations at Γ by perturbation theory in PBE+D3, for the relaxed crystal. The k-mesh may be coarse for the vibrations. It wasn't refined further, since a small error in their forces would change the static permittivity by under 4%.", "Electronic permittivity ε∞, with the ions held: 11.60. Well below the gap and above the vibrations, the mean gives a refractive index of 3.406.", "Born charges in e, as means over directions: Al +1.81, Sb −1.81.", "Static permittivity, with the ions free and the cell held: 12.9. The ions' part comes from the vibration at 316 cm⁻¹, whose kinetic energy is 82% Al and 18% Sb.", "Optical vibrations at Γ, without the longitudinal shift, in cm⁻¹: 316* (×3). Those marked * are infrared-active. With the field that a long polar wave brings, the highest frequency in any direction is 333 cm⁻¹."]}, "run_times": {"this_calculation": ["Our DFT code, PBE+D3 DFPT Γ-point phonons, permittivity and Born charges with their ground state (2 atoms, 6×6×6 k-mesh, 8×8×8 non-uniform k-mesh for the field's response in a reduced basis): 7 s on 4 vCPUs (Intel Xeon)."]}}